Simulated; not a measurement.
{"formula": "CuAl0.5In0.5S2", "space_group": "I-42d", "property": "random alloy", "of": {"alloy": "CuAl1-xInxS2", "x": 0.5}, "method": {"name": "r²SCAN on a special quasirandom cell of 128 atoms, at 0 K and without the entropy of mixing; the gap is HSE06's without spin–orbit coupling, self-consistent on one k-point, plus what a dense mesh adds in the end members, and with degenerate band edges averaged", "program": "The DFT code, and icet 4.0 for the arrangement", "known_error": "In our tests on 14 alloys of tetrahedral semiconductors, the gap (with spin–orbit coupling, where that was calculated) was on average 0.2 eV narrower than the measured one (mostly at low temperature); outside the nitrides the bowing was on average 0.1 eV off, and usually too small; and six alloys' interaction parameters lay on average 0.03 eV from those fitted to phase diagrams, usually above."}, "notes": ["The gap with spin–orbit coupling is HSE06's, less the 0.02 eV that the coupling takes from the end members' gaps in r²SCAN, in proportion.", "The distances are means over each shared site's 4 nearest atoms.", "The formation energy is relative to fcc Cu, fcc Al, tetragonal In and orthorhombic S₈."], "values": {"band_gap_eV": 1.94, "band_gap_with_spin_orbit_eV": 1.92, "gap_type": "direct", "valence_top_at": "Γ", "conduction_bottom_at": "Γ", "bowing_at_this_x_eV": 0.96, "end_members_gaps_in_this_structure_eV": {"CuAlS2": 3.16, "CuInS2": 1.2}, "mixing_energy_meV_per_atom": 9.8, "interaction_parameter_eV_per_shared_site": 0.156, "formation_energy_eV_per_atom": -0.796, "density_g_per_cm3": 4.17, "volume_Å3_per_atom": 19.74, "volume_above_vegards_law_percent": 0.0, "mean_nearest_neighbour_distances_Å": {"Al–S": 2.28, "In–S": 2.47}}, "structure": {"cell": {"a": 5.404, "c": 10.817}, "sites": [["Cu", "4a", 0, 0, 0], [{"Al": 0.5, "In": 0.5}, "4b", 0, 0, 0.5], ["S", "8d", 0.2395, 0.25, 0.125]], "relaxed_in": "r²SCAN", "starting_structure": "one between the relaxed CuAlS2 and CuInS2, both begun in the structure of CuAlS2, which is a measured one from the Crystallography Open Database"}, "ground_state": {"method": "r²SCAN", "program": "dft", "energy_above_hull_meV_per_atom": 10}, "notes_on_the_results": {"notes": ["The structure is the supercell's average, in CuAlS2's symmetry, and the atoms lie up to 0.20 Å from its sites. A learned potential took the relaxation's first steps, and DFT finished it.", "Another structure of this formula, one from the Materials Project in space group I-4, lies 5 meV per atom below the crystal, which counts as a tie, and has nearly the same volume."]}, "run_times": {"this_property": ["r²SCAN single point, 3 runs (8 atoms): from 7 s (128 k-points) to 10 s (245 k-points) on 4 vCPUs (AMD EPYC), summing to 26 s.", "r²SCAN relaxation (8 atoms, 75 k-points, 4 steps): 9 s on 4 vCPUs (AMD EPYC).", "r²SCAN single point with band energies, 3 runs (8 atoms): from 6 s (75 k-points, bands at 11 k-points) to 11 s (75 k-points, bands at 61 k-points) on 4 vCPUs (AMD EPYC), summing to 24 s.", "The learned potential PET-MAD, first guess at the structure, which DFT may not use (8 atoms): 16 s on 4 vCPUs (AMD EPYC).", "r²SCAN single point, 8 runs (8 atoms): from 6 s (75 k-points, light settings) to 12 s (128 k-points) on 4 vCPUs (AMD EPYC), summing to 73 s.", "r²SCAN relaxation, 2 runs (8 atoms): 9 s (75 k-points, 5 steps) and 12 s (147 k-points, 4 steps) on 4 vCPUs (AMD EPYC).", "r²SCAN relaxation (128 atoms, 2×2×2 k-mesh, 4 steps): 2.1 min on 16 vCPUs (AMD EPYC).", "r²SCAN single point with band energies, 3 runs (8 atoms): from 7 s (16 k-points, bands at 2 k-points) to 22 s (147 k-points, bands at 90 k-points) on 4 vCPUs (AMD EPYC), summing to 37 s.", "r²SCAN single point with band energies (128 atoms, 1 k-point, bands at 1 k-point): 37 s on 16 vCPUs (AMD EPYC).", "The learned potential PET-MAD, relaxations of the shaken end members, with the choice of their supercell (128 atoms): 84 s on 4 vCPUs (AMD EPYC).", "HSE06 single point with band energies, 2 runs (8 atoms, bands at 2 k-points): 13 s (75 k-points) and 18 s (16 k-points) on 16 vCPUs (AMD EPYC).", "HSE06 single point with band energies, 2 runs (8 atoms, bands at 2 k-points): 20 s (16 k-points) and 22 s (5×5×5 k-mesh) on 16 vCPUs (AMD EPYC).", "icet and the learned potential PET-MAD, search for a special quasirandom structure, and its relaxation to start DFT from (128 atoms): 66 s on 4 vCPUs (AMD EPYC).", "r²SCAN+SOC single point with band energies (8 atoms, 16 k-points, bands at 2 k-points): 15 s on 4 vCPUs (AMD EPYC).", "r²SCAN+SOC single point with band energies (8 atoms, 16 k-points, bands at 2 k-points): 19 s on 4 vCPUs (AMD EPYC).", "HSE06 single point with unfolded bands (128 atoms, 1 k-point, bands at 1 k-point): 27 min on 32 vCPUs (AMD EPYC).", "Together these used 16 vCPU-hours.", "Its runs, timed or not, include those on its pure end members."]}}